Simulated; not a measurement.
{"capacitor": "A film of polar (Pca2₁) Hf₀.₅Zr₀.₅O₂ (001), 8 cation planes thick, at the polar bulk's lattice, between Ti-ended TiC(111) electrodes", "model": "It's a periodic stack at 0 K, which starts as one domain with abrupt, coherent interfaces, though the search may move their outermost anions. One slab of the electrode joins the film's top to the next image's bottom, which shorts the capacitor. The cell's area is 79.2 Å², each plane has 6 of the film's cations, and the electrodes are strained onto it. The alloy is one ordered arrangement, with the same composition in every layer, so its gap can differ from a random alloy's. Unless a change is named, the film starts stoichiometric, with each face ending in half of a plane of O, one for each outermost cation. Polarisation is counted from the cubic fluorite's, with every O kept between its two planes of cations.", "method": "Plane-wave PAW DFT in VASP 6.6.1 at 520 eV, with 2 irreducible k-points, Gaussian smearing of 0.15 eV and no spin. For each face the learned potential PET-MAD proposed structures, from a basin-hopping search of the registry and the outermost atoms' places, at one orientation of the electrode. Where it found several low ones, they were ranked by three DFT steps each, in a film of 6 cation planes whose middle was held as in the bulk. The whole stack's atoms and its third cell vector were then relaxed in r²SCAN+rVV10, with PET-MAD proposing the steps. Every other method is a single point on that structure. A barrier is the distance from the Fermi level to the film's band edge, extrapolated to its outermost cations along the straight line of the electrostatic potential at its middle's atoms, whose slope is the field. In a polar (001) fluorite that line is fitted with a tail from each face, which falls to 31% a plane, so its field is the one that the middle would have without the faces' distortions. r²SCAN+rVV10's edges are those of a crystal that repeats the film's middle, on a Γ-centred mesh and without spin–orbit coupling. Each other method's edges are those, moved by its difference from r²SCAN+rVV10 in the bulk. r²SCAN+rVV10, PBEsol, LDA and RPBE, whose gaps are too small, are each self-consistent in the whole stack, as is TASK, whose gap is wider. The values with HSE06's edges keep r²SCAN+rVV10's potential and Fermi level in the stack. The polarisation is the Berry phase of the crystal that repeats the middle, and the displacement field adds the electrons' response to the film's field, by PBEsol's optical permittivity. A layer's offset is null where it lacks a fifth or more of the bulk's anions. A contact is a pair within 1.2 times the sum of its covalent radii, and isn't a bond where anions lie between two metals.", "known_errors": "These ideal interfaces miss our marks against measured ones, which are rough, oxidised and full of defects. Our 52 barriers with HSE06's edges are a mean of 0.6 eV (28%) off, counting three that we couldn't calculate as wholly wrong, and their changes between electrodes 0.47 eV (94%), with 71% of signs right. In GaN the Fermi level always came out too near the valence band, by up to 1.2 eV. In our own tests, HSE06 in the whole stack differed from its edges alone by a mean of 0.15 eV, and by up to 0.7 (25%). An electrode twice as thick moved two stacks' barriers by up to 0.07 eV (3%), and Quantum ESPRESSO matched VASP's PBEsol barriers to a mean of 0.01 eV (under 1%). The barriers' changes on switching also miss our mark. Eight are a mean of 0.7 eV (130%) from measured ones, which is worse than guessing no change. SrRuO₃'s screening length on BaTiO₃ is 2.1 and 3.4 times two measured ones. An electrode twice as thick moved two stacks' changes by 0.05 eV (14 and 10%). Faces of nearly the same energy can have very different barriers, and the search can miss a lower one. Between HfO₂, Hf₀.₅Zr₀.₅O₂ and ZrO₂ on one electrode, beyond the usual shift between those films, 30% of the barriers differed by over 0.25 eV (14% of their mean), and the worst by 2.5 eV, which can reverse the change on switching. So such a difference may come from the face that was found, and not from the film or electrode.", "numerical_checks": "The relaxation took 9 DFT points, and left a largest force of 0.021 eV/Å. With the faces' tails fitted, r²SCAN+rVV10's voltage across the film, as the top's barrier less the bottom's, is -0.48 V, where a plain line gives -0.26. A single point with spin ended with moments of up to 0.17 µB, on Hf, and an energy 0.023 eV a cell lower. A finer k-mesh moves PBEsol's barriers by up to 0.017 eV (0.4% of its gap), and the voltage across the film from -0.417 to -0.398 V (by 5%). Spin moves r²SCAN+rVV10's barriers by up to 0.014 eV (0.3% of its gap), and the voltage across the film from -0.476 to -0.453 V (by 5%).", "the_film's_bulk": {"lattice": "stress-free", "atoms_in_its_cell": 12, "that_cell's_r²SCAN+rVV10_edges_A": [5.245, 5.035, 5.057], "angles_deg": [90.0, 90.0, 90.0], "gaps_eV": {"r²SCAN+rVV10": 4.59, "PBEsol": 4.03, "LDA": 3.97, "RPBE": 4.14, "TASK": 5.33, "HSE06": 5.75}, "the_polar_phase's_r²SCAN+rVV10_polarisation_across_the_film_uC_per_cm2": 54.7, "its_PBEsol_optical_permittivity": 5.22}, "the_electrodes": {"crystal": "rock-salt TiC", "face": "Ti-ended TiC(111)", "r²SCAN+rVV10_bulk_a_b_c_A": [4.319, 4.319, 4.319], "principal_strains_to_fit_the_film_percent": [-0.8, -1.1], "atomic_planes": 7, "atoms_in_its_first_plane": {"Ti": 10}}, "on_switching": {"about": "The downward state is the upward one inverted. Each polarity has its own lowest interfaces, so these include any change in their bonding or registry, which a real electrode may not follow. The effective screening length is ε₀ times the barrier's change over the displacement field's, and is negative where that bonding outweighs the imperfect screening.", "either_electrode": {"electron_barrier_with_the_polarisation_pointing_away_less_towards_it_eV": {"r²SCAN+rVV10": 0.48, "PBEsol": 0.42, "LDA": 0.39, "RPBE": 0.43, "TASK": 0.61, "the_methods_agree_in_sign": "yes", "PBEsol_on_a_finer_k-mesh": 0.4, "r²SCAN+rVV10_with_spin": 0.45}, "r²SCAN+rVV10_effective_screening_length_A": 0.043}}, "polarised_upwards": {"outcome": "It stays polar, with 92% of the bulk's polarisation across its middle, though at a face it became distorted.", "between_the_outermost_cation_planes_A": 17.44, "barriers_at_the_bottom_and_top_eV": {"HSE06's edges on r²SCAN+rVV10's line-up": {"for_electrons": [1.24, 0.77], "for_holes": [4.49, 4.97]}, "r²SCAN+rVV10": {"for_electrons": [0.82, 0.35], "for_holes": [3.76, 4.23]}, "PBEsol": {"for_electrons": [0.71, 0.29], "for_holes": [3.3, 3.72]}, "LDA": {"for_electrons": [0.67, 0.28], "for_holes": [3.29, 3.68]}, "RPBE": {"for_electrons": [0.73, 0.29], "for_holes": [3.4, 3.83]}, "TASK": {"for_electrons": [1.01, 0.4], "for_holes": [4.3, 4.91]}, "PBEsol_on_a_finer_k-mesh": {"for_electrons": [0.69, 0.29], "for_holes": [3.32, 3.72]}, "r²SCAN+rVV10_with_spin": {"for_electrons": [0.81, 0.36], "for_holes": [3.77, 4.22]}}, "upward_field_in_the_film_MV_per_cm": {"r²SCAN+rVV10": -2.7, "PBEsol": -2.4, "LDA": -2.2, "RPBE": -2.5, "TASK": -3.5}, "r²SCAN+rVV10_in_the_middle": {"upward_polarisation_of_its_structure_at_no_field_uC_per_cm2": 50.2, "upward_displacement_field_uC_per_cm2": 49.0, "strain_across_the_film_percent": 0.2}, "r²SCAN+rVV10_cation_planes_from_the_bottom": {"height_A": [0.0, 2.49, 5.03, 7.56, 10.09, 12.63, 15.14, 17.44], "cations'_offset_above_their_layer's_anions_A": [null, 0.26, 0.26, 0.27, 0.27, 0.26, 0.18, null], "that_offset_in_the_bulk_A": [0.29, 0.29, 0.29, 0.29, 0.29, 0.29, 0.29, 0.29], "states_at_the_Fermi_level_per_eV_and_cation": [0.17, 0.013, 0.0017, 0.00064, 0.0028, 0.03, 0.082, 0.33], "nearest_phase_of_each_pair_of_neighbouring_layers": ["polar upwards", "polar upwards", "polar upwards", "polar upwards", "polar upwards", "polar upwards", "distorted"], "cations'_mean_Bader_charge_e": [2.19, 2.67, 2.67, 2.67, 2.67, 2.63, 2.53, 1.95]}, "r²SCAN+rVV10_interfaces": {"bottom": {"outermost_cations_to_the_electrode's_first_plane_A": 2.81, "that_plane's_buckling_A": 0.17, "outermost_non-metals'_heights_beyond_those_cations_A": {"O": [1.41, 1.43, 1.5, 1.52, 1.52, 1.62]}, "contacts_from_the_film_to_the_electrode": [{"pair": "O–Ti", "per_nm2": 22.7, "shortest_and_mean_A": [2.09, 2.17]}, {"pair": "Hf–Ti", "per_nm2": 11.4, "shortest_and_mean_A": [2.95, 3.37]}, {"pair": "Zr–Ti", "per_nm2": 12.6, "shortest_and_mean_A": [2.99, 3.47]}], "Bader_charge_of_the_electrode's_nearer_half_e_per_nm2": 6.1, "outermost_non-metals'_mean_Bader_charges_e": {"O": -1.4}, "search": "PET-MAD relaxed 192 structures, and DFT tried 4. In J/m² over the chosen one they had 0.05, 0.00, 0.09, 0.21 in r²SCAN+rVV10, roughly, and -0.02, 0.00, 0.03, 0.21 on PET-MAD."}, "top": {"outermost_cations_to_the_electrode's_first_plane_A": 2.7, "that_plane's_buckling_A": 0.13, "outermost_non-metals'_heights_beyond_those_cations_A": {"O": [1.23, 1.25, 1.27, 1.3, 1.46, 1.56]}, "contacts_from_the_film_to_the_electrode": [{"pair": "O–Ti", "per_nm2": 22.7, "shortest_and_mean_A": [2.09, 2.22]}, {"pair": "Hf–Ti", "per_nm2": 11.4, "shortest_and_mean_A": [2.93, 3.24]}, {"pair": "Zr–Ti", "per_nm2": 13.9, "shortest_and_mean_A": [2.99, 3.42]}], "the_film_is_reconstructed_here": "Its atoms under the outermost cations lie up to 0.9 Å from the bulk's sites.", "Bader_charge_of_the_electrode's_nearer_half_e_per_nm2": 5.89, "outermost_non-metals'_mean_Bader_charges_e": {"O": -1.39}, "search": "PET-MAD relaxed 192 structures, and DFT tried 4. In J/m² over the chosen one they had 0.00, 0.04, 0.07, 0.20 in r²SCAN+rVV10, roughly, and 0.00, 0.00, 0.04, 0.40 on PET-MAD."}}, "r²SCAN+rVV10_structure": {"formula": "O96Hf24Zr24Ti40C30", "cell_A": [[5.245, 0.0, 0.0], [0.005, 15.105, 0.0], [-1.623, 4.057, 30.214]], "only_these_atoms_are_printed": "those from 0.7 Å inside the outermost cations' planes to 3.7 Å outside", "atoms_x_y_z_A": "Ti 3.20 13.00 -2.89; Ti 3.25 7.06 -2.85; Ti 0.56 11.50 -2.85; Ti 0.53 14.44 -2.84; Ti 0.61 5.41 -2.83; Ti 0.53 8.52 -2.82; Ti 3.13 10.00 -2.81; Ti 3.22 0.86 -2.76; Ti 3.13 3.96 -2.75; Ti 0.61 2.47 -2.72; O 1.46 12.97 -1.62; O 1.30 9.99 -1.52; O 4.02 14.36 -1.52; O 4.04 11.48 -1.50; O 4.00 8.62 -1.43; O 1.37 3.99 -1.41; Hf 5.05 10.06 -0.07; Zr 2.51 2.62 -0.01; Hf 5.18 4.96 0.01; Zr 2.56 7.58 0.01; Zr 2.59 12.60 0.02; Hf 5.16 0.03 0.04; Zr 2.24 5.13 17.28; Hf 5.20 12.45 17.39; Hf 5.11 2.27 17.45; Zr 2.62 10.04 17.48; Hf 5.14 7.69 17.49; Zr 2.57 0.05 17.55; O 0.79 0.68 18.68; O 3.44 1.86 18.69; O 0.86 6.33 18.71; O 3.43 8.03 18.74; O 0.69 3.48 18.90; O 3.29 4.98 19.00; Ti 4.17 9.46 20.10; Ti 1.53 11.03 20.10; Ti 4.20 0.46 20.10; Ti 4.12 12.51 20.11; Ti 1.65 7.97 20.12; Ti 1.49 14.07 20.12; Ti 1.56 1.96 20.16; Ti 4.17 6.48 20.19; Ti 4.18 3.51 20.20; Ti 1.55 4.96 20.23"}}, "run_times": ["r²SCAN+rVV10 relaxation of the film's bulk crystal in VASP (12 atoms): 974 s on 32 vCPUs (AMD EPYC).", "r²SCAN+rVV10, PBEsol, LDA, RPBE, TASK band edges of the film's bulk crystal in VASP (12 atoms): 110 s on 32 vCPUs (AMD EPYC).", "HSE06 band edges of the film's bulk crystal in VASP (12 atoms): 2,856 s on 32 vCPUs (AMD EPYC).", "r²SCAN+rVV10 Berry phases and PBEsol optical permittivity of the film's bulk crystal in VASP (12 atoms): 1,084 s on 32 vCPUs (AMD EPYC).", "r²SCAN+rVV10 relaxation of an electrode's bulk crystal in VASP (8 atoms): 642 s on 16 vCPUs (AMD EPYC).", "search for an interface's structure with the learned potential PET-MAD, 2 runs (142 atoms): 622 to 967 s each on 32 vCPUs (AMD EPYC, Intel Xeon).", "first relaxation of a capacitor with the learned potential PET-MAD, 8 runs (178 to 214 atoms): 17 to 24 s each on 8 vCPUs (AMD EPYC, Intel Xeon).", "r²SCAN+rVV10 relaxation of a capacitor in VASP, with steps from PET-MAD, 8 runs (178 to 214 atoms): 2,752 to 10,623 s each on 32 vCPUs (AMD EPYC, Intel Xeon).", "r²SCAN+rVV10 single point of a capacitor in VASP, with Bader charges by critic2 (214 atoms): 2,709 s on 32 vCPUs (AMD EPYC).", "PBEsol, LDA, RPBE single points of a capacitor in VASP (214 atoms): 4,768 s on 32 vCPUs (AMD EPYC).", "PBEsol single point of a capacitor in VASP (214 atoms): 3,372 s on 32 vCPUs (AMD EPYC).", "r²SCAN+rVV10 single point of a capacitor with spin in VASP (214 atoms): 4,060 s on 32 vCPUs (AMD EPYC).", "TASK single point of a capacitor in VASP (214 atoms): 3,528 s on 32 vCPUs (AMD EPYC).", "r²SCAN+rVV10 band edges and Berry phase of a crystal that repeats the film's middle in VASP (12 atoms): 107 s on 32 vCPUs (AMD EPYC)."]}